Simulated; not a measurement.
{"formula": "Ca6RhPd", "space_group": "C2/m", "property": "one free layer's structure and bands, and the energy to peel it off the crystal", "method": {"name": "r²SCAN+rVV10", "program": "dft", "known_error": "In our tests its exfoliation energies lay within the wide scatter of measurements for three crystals and 35% under the one measurement for a fourth, and of gapless layers only graphene has been compared, whose work function it put 0.3 eV too low."}, "notes": ["The layer's values leave out spin–orbit coupling.", "The layer was relaxed with about 14 Å of vacuum between its images, keeping its symmetry, and wasn't tested for distortions or unstable vibrations. Its cell is converged to about 0.3% by its stress, with any steps made between relaxations in fixed cells.", "The space group and the ground state are the bulk crystal's, as are the sizes of the errors in the later notes, though their warnings about the method hold for the layer too."], "caution": "Some of these results are doubtful; see the notes after them.", "values": {"exfoliation_energy_meV_per_Å2": 53.4, "exfoliation_energy_meV_per_atom": 307, "layer_band_gap_eV": 0.0, "layer_states_at_fermi_level_per_eV_per_atom": 0.61, "layer_work_function_eV": 2.59, "layer_magnetic_order": "none", "layer_thickness_between_outermost_nuclei_Å": 3.66, "layer_strain_when_freed_percent": {"least": -1.2, "greatest": 1.9}, "layer_spacing_in_the_crystal_Å": 5.86, "shortest_contact_between_layers_Å": 3.95}, "structure": {"free_layer": {"layer_group_in_its_standard_setting": "cmmm", "cell": {"a": 6.939, "b": 6.939, "gamma": 105.82}, "columns": ["element", "x", "y", "height_Å"], "atoms": [["Ca", 0.2429, 0.2429, -1.829], ["Ca", 0.7571, 0.7571, -1.829], ["Ca", 0.2469, 0.7531, 0.0], ["Ca", 0.7531, 0.2469, 0.0], ["Ca", 0.2429, 0.2429, 1.829], ["Ca", 0.7571, 0.7571, 1.829], ["Rh", 0.0, 0.0, 0.0], ["Pd", 0.5, 0.5, 0.0]], "relaxed_in": "r²SCAN+rVV10"}, "bulk_crystal": {"cell": {"a": 6.948, "b": 11.719, "c": 6.946, "beta": 107.53}, "sites": [["Ca", "4i", 0.2479, 0, 0.7553], ["Ca", "8j", 0.2424, 0.1629, 0.2447], ["Rh", "2a", 0, 0, 0], ["Pd", "2d", 0, 0.5, 0.5]], "relaxed_in": "r²SCAN+rVV10", "starting_structure": "a calculated one from the Alexandria database"}}, "ground_state": {"method": "r²SCAN+rVV10", "program": "dft", "energy_above_hull_meV_per_atom": 68, "magnetic_order": "ferromagnetic", "kind_of_order_is_decided_in_this_method": false}, "notes_on_the_results": {"notes": ["Those differ slightly, which adds to the error of any difference between the runs, and can by itself fail a check.", "The crystal's moments died in the free layer, and its values are without them. A run can lose moments even where they would lower its energy, so the layer may still be magnetic.", "The shortest contact between the crystal's layers is Ca–Ca, which may be partly a chemical bond, unlike those in the van der Waals crystals of our tests.", "The remaining notes are on the crystal's structure and ground state.", "The magnetic order is undecided, since no order with opposed spins was tried. DFT often gives a metal weak moments that the real one lacks, so this one's may not be real."]}, "run_times": {"this_property": ["r²SCAN+rVV10 single point, 3 runs (8 atoms, 768 k-points, spin-polarised): 2.4 to 3.0 min each on 16 vCPUs (AMD EPYC), summing to 7.9 min.", "r²SCAN+rVV10 single point, 4 runs (8 atoms, 64 k-points, spin-polarised, cell with vacuum): 78 s to 2.3 min each on 16 vCPUs (AMD EPYC), summing to 6.5 min.", "r²SCAN+rVV10 single point (8 atoms, 64 k-points, cell with vacuum): 34 s on 4 vCPUs (AMD EPYC).", "r²SCAN+rVV10 relaxation in a fixed cell, 4 runs (8 atoms, 64 k-points, cell with vacuum): from 43 s (3 steps) to 63 s (4 steps) on 16 vCPUs (AMD EPYC), summing to 3.4 min.", "r²SCAN+rVV10 single point with band energies (8 atoms, 64 k-points, bands at 59 k-points, cell with vacuum): 30 s on 16 vCPUs (Intel Xeon).", "Together these used 4.9 vCPU-hours."]}}